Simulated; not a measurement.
{"series": "Adatoms on Ti(0001) under 3% of biaxial compression", "what_changes": "the adatom", "about": "These values are gathered from the members' own records, and the series may have further members that aren't given here. A pair of members is compared in the methods that have both. The methods disagree on it if two put it in opposite orders, each by more than any stated margin, and it's otherwise too close to tell if one is within that margin. Signs are counted likewise. A percentage is null where the mean size is within the margin. Agreement between methods doesn't show that they're right.", "quantities": [{"quantity": "barrier for hopping, in the easiest direction, in eV", "methods_and_checks": ["Plane-wave PAW in the DFT code. Sites and paths were searched on a learned potential that was corrected to each member's first method, and were converged in every semilocal one, while any hybrid's values are single points. A barrier for hopping is the highest saddle on the lowest route that was found from the adatom's lowest site to a copy of it, less that site's energy. On flat faces, mostly of metals, r²SCAN+rVV10's barriers have a median error of 26% against 87 measurements, which misses our mark of 20%. No strained, capped, alloyed or partly covered metal was among them."], "members": [{"member": "Al", "note": "Its own record lists a doubt.", "PBEsol": 0.029, "r²SCAN+rVV10": 0.152, "RPBE": 0.019}, {"member": "Ti", "note": "Its own record lists a doubt.", "PBEsol": 0.013, "r²SCAN+rVV10": 0.233, "RPBE": 0.127}, {"member": "Mn", "note": "Its own record lists a doubt, and the adatom is only metastable on the surface.", "PBEsol": 0.164, "RPBE": 0.011}, {"member": "Co", "note": "Its own record lists a doubt.", "PBEsol": 0.275, "r²SCAN+rVV10": 0.098, "RPBE": 0.214}, {"member": "Ni", "note": "Its own record lists a doubt.", "PBEsol": 0.186, "r²SCAN+rVV10": 0.112, "RPBE": 0.153}, {"member": "Cu", "note": "Its own record lists a doubt.", "PBEsol": 0.049, "r²SCAN+rVV10": 0.002}, {"member": "Mo", "note": "Its own record lists a doubt.", "PBEsol": 0.276, "r²SCAN+rVV10": 0.04, "RPBE": 0.133}, {"member": "Ru", "note": "Its own record lists a doubt.", "PBEsol": 0.357, "r²SCAN+rVV10": 0.242, "RPBE": 0.273}, {"member": "Ag", "note": "Its own record lists a doubt.", "r²SCAN+rVV10": 0.007, "RPBE": 0.005}, {"member": "Ta", "note": "Its own record lists a doubt.", "PBEsol": 0.125, "r²SCAN+rVV10": 0.004, "RPBE": 0.055}, {"member": "W", "note": "Its own record lists a doubt.", "PBEsol": 0.258, "r²SCAN+rVV10": 0.022, "RPBE": 0.153}, {"member": "Ir", "note": "Its own record lists a doubt.", "PBEsol": 0.338, "r²SCAN+rVV10": 0.289, "RPBE": 0.289}, {"member": "Pt", "note": "Its own record lists a doubt.", "PBEsol": 0.271, "r²SCAN+rVV10": 0.229, "RPBE": 0.228}, {"member": "Au", "note": "Its own record lists a doubt.", "PBEsol": 0.092, "r²SCAN+rVV10": 0.05}]}, {"quantity": "adsorption energy, in eV", "methods_and_checks": ["Plane-wave PAW in the DFT code. Sites and paths were searched on a learned potential that was corrected to each member's first method, and were converged in every semilocal one, while any hybrid's values are single points. An adsorption energy is from the clean slab and the free atom, and is negative where the atom binds. Against 26 measured adsorption energies of metal atoms, nearly all on metals, r²SCAN+rVV10's median error is 26% (0.53 eV; always guessing the measured median gives 15%), and it binds too strongly in 21. That misses our mark of 10%."], "members": [{"member": "Al", "note": "Its own record lists a doubt.", "PBEsol": -4.104, "r²SCAN+rVV10": -3.97, "RPBE": -3.334}, {"member": "Ti", "note": "Its own record lists a doubt.", "PBEsol": -5.29, "r²SCAN+rVV10": -4.435, "RPBE": -4.3}, {"member": "Mn", "note": "Its own record lists a doubt, and the adatom is only metastable on the surface.", "PBEsol": -3.87, "r²SCAN+rVV10": -3.34, "RPBE": -2.888}, {"member": "Co", "note": "Its own record lists a doubt.", "PBEsol": -5.868, "r²SCAN+rVV10": -4.313, "RPBE": -4.376}, {"member": "Ni", "note": "Its own record lists a doubt.", "PBEsol": -5.683, "r²SCAN+rVV10": -4.562, "RPBE": -4.431}, {"member": "Cu", "note": "Its own record lists a doubt.", "PBEsol": -3.992, "r²SCAN+rVV10": -3.713, "RPBE": -3.086}, {"member": "Mo", "note": "Its own record lists a doubt.", "PBEsol": -5.84, "r²SCAN+rVV10": -4.266, "RPBE": -4.302}, {"member": "Ru", "note": "Its own record lists a doubt.", "PBEsol": -8.097, "r²SCAN+rVV10": -6.661, "RPBE": -6.416}, {"member": "Ag", "note": "Its own record lists a doubt.", "PBEsol": -3.386, "r²SCAN+rVV10": -3.074, "RPBE": -2.438}, {"member": "Ta", "note": "Its own record lists a doubt.", "PBEsol": -7.171, "r²SCAN+rVV10": -6.255, "RPBE": -5.708}, {"member": "W", "note": "Its own record lists a doubt.", "PBEsol": -7.105, "r²SCAN+rVV10": -5.692, "RPBE": -5.53}, {"member": "Ir", "note": "Its own record lists a doubt.", "PBEsol": -9.328, "r²SCAN+rVV10": -8.21, "RPBE": -7.682}, {"member": "Pt", "note": "Its own record lists a doubt.", "PBEsol": -7.947, "r²SCAN+rVV10": -7.291, "RPBE": -6.577}, {"member": "Au", "note": "Its own record lists a doubt.", "PBEsol": -4.74, "r²SCAN+rVV10": -4.445, "RPBE": -3.651}], "agreement": {"margin": 0.02, "all methods": {"on_each_member's_sign": {"agree": 14, "disagree": 0}, "on_each_pair's_order": {"agree": 83, "disagree": 7, "too_close_to_tell": 1}}, "r²SCAN+rVV10 against PBEsol": {"on_each_member's_sign": {"agree": 14, "disagree": 0}, "on_each_pair's_order": {"agree": 83, "disagree": 7, "too_close_to_tell": 1}, "mean_difference": 0.871, "mean_absolute_difference_as_percent_of_the_mean_size": 14.8, "mean_absolute_difference_in_changes_between_members_as_percent_of_their_mean_size": 28.3}, "RPBE against PBEsol": {"on_each_member's_sign": {"agree": 14, "disagree": 0}, "on_each_pair's_order": {"agree": 87, "disagree": 3, "too_close_to_tell": 1}, "mean_difference": 1.26, "mean_absolute_difference_as_percent_of_the_mean_size": 21.5, "mean_absolute_difference_in_changes_between_members_as_percent_of_their_mean_size": 17.1}}}]}